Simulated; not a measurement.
{"formula": "Mn2Ti3Sn(PO4)6", "space_group": "R3", "property": "electric field gradients and quadrupole couplings", "method": {"name": "r²SCAN+U (U = 1.7 eV on Mn and 1.4 eV on Ti)", "program": "dft", "known_error": "In our tests on 74 crystals, none a known magnet or with a U, 83 quadrupole couplings lay typically 10% from the measured ones, but small ones can be far off, and in four salts with nearly degenerate d orbitals Fe's Mössbauer splittings were mostly 1.6 to 3 times too large."}, "notes": ["The gradients are for atoms at rest. Vzz is the tensor's principal value of largest size. A coupling is the size of eQVzz/h, for the isotope's tabulated quadrupole moment Q (Stone, IAEA, INDC(NDS)-0833, 2021). A site's number counts its element's sites in the structure's order.", "Spin–orbit coupling is left out, which can move the gradients at and beside Sn. In our tests it moved some heavy elements' by next to nothing, and Bi's in Bi₂Se₃ by over half.", "The gradients are those of the magnetic state, whose order, uneven filling of the orbitals or slight distortion can give a site a gradient or an asymmetry that the structure's symmetry forbids. Where it makes a site's atoms differ, the largest is given. An NQR line leaves out the hyperfine field of that order, which would split it.", "The remaining notes are on the crystal's structure and ground state.", "In our tests on oxides, the gap in r²SCAN with a U missed measured ones by 0.5 eV on average, and was about as often too wide as too narrow.", "r²SCAN+U can choose the wrong magnetic order, or give one to a crystal that really has none."], "caution": "Some of these results are doubtful; see the notes after them.", "structure": {"cell": {"a": 8.671, "c": 21}, "sites": [["Mn", "3a", 0, 0, 0.0014], ["Mn", "3a", 0, 0, 0.4975], ["Ti", "3a", 0, 0, 0.139], ["Ti", "3a", 0, 0, 0.3495], ["Ti", "3a", 0, 0, 0.6389], ["Sn", "3a", 0, 0, 0.8517], ["P", "9b", -0.0023, 0.7064, 0.2446], ["P", "9b", 0.0403, 0.3675, 0.4111], ["O", "9b", 0.0009, 0.8123, 0.3039], ["O", "9b", 0.0149, 0.1776, 0.4154], ["O", "9b", 0.0238, 0.8381, 0.9199], ["O", "9b", 0.1381, 0.4578, 0.4731], ["O", "9b", 0.1414, 0.4651, 0.3523], ["O", "9b", 0.1411, 0.6789, 0.8511], ["O", "9b", 0.1615, 0.4787, 0.7408], ["O", "9b", 0.1618, 0.6837, 0.2401]], "relaxed_in": "r²SCAN+U (U = 1.7 eV on Mn and 1.4 eV on Ti)", "starting_structure": "a calculated one from the Materials Project"}, "values": {"sites": {"Mn1": {"Vzz_1e21_V_per_m2": -3.04, "asymmetry": 0.0, "Vzz_axis": "along c", "isotope": "55Mn", "quadrupole_coupling_size_MHz": 24.2, "highest_NQR_line_MHz": 7.27}, "Mn2": {"Vzz_1e21_V_per_m2": -3.79, "asymmetry": 0.0, "Vzz_axis": "along c", "isotope": "55Mn", "quadrupole_coupling_size_MHz": 30.2, "highest_NQR_line_MHz": 9.07}, "Ti1": {"Vzz_1e21_V_per_m2": -7.94, "asymmetry": 0.0, "isotope": "49Ti", "quadrupole_coupling_size_MHz": 47.4, "highest_NQR_line_MHz": 10.2}, "Ti2": {"Vzz_1e21_V_per_m2": -0.35, "asymmetry": 0.0, "isotope": "49Ti", "quadrupole_coupling_size_MHz": 2.08, "highest_NQR_line_MHz": 0.446}, "Ti3": {"Vzz_1e21_V_per_m2": -9.05, "asymmetry": 0.0, "isotope": "49Ti", "quadrupole_coupling_size_MHz": 54.1, "highest_NQR_line_MHz": 11.6}, "Sn": {"Vzz_1e21_V_per_m2": 0.73, "asymmetry": 0.0}, "P1": {"Vzz_1e21_V_per_m2": -1.8, "asymmetry": 0.96}, "P2": {"Vzz_1e21_V_per_m2": -1.52, "asymmetry": 0.89}, "O1": {"Vzz_1e21_V_per_m2": 9.86, "asymmetry": 0.07, "isotope": "17O", "quadrupole_coupling_size_MHz": 6.1, "highest_NQR_line_MHz": 1.83}, "O2": {"Vzz_1e21_V_per_m2": 9.3, "asymmetry": 0.64, "isotope": "17O", "quadrupole_coupling_size_MHz": 5.75, "highest_NQR_line_MHz": 1.62}, "O3": {"Vzz_1e21_V_per_m2": 10.1, "asymmetry": 0.88, "isotope": "17O", "quadrupole_coupling_size_MHz": 6.24, "highest_NQR_line_MHz": 1.68}, "O4": {"Vzz_1e21_V_per_m2": 12.7, "asymmetry": 0.21, "isotope": "17O", "quadrupole_coupling_size_MHz": 7.85, "highest_NQR_line_MHz": 2.33}, "O5": {"Vzz_1e21_V_per_m2": 9.33, "asymmetry": 0.03, "isotope": "17O", "quadrupole_coupling_size_MHz": 5.77, "highest_NQR_line_MHz": 1.73}, "O6": {"Vzz_1e21_V_per_m2": 9.24, "asymmetry": 0.05, "isotope": "17O", "quadrupole_coupling_size_MHz": 5.72, "highest_NQR_line_MHz": 1.72}, "O7": {"Vzz_1e21_V_per_m2": 9.61, "asymmetry": 0.45, "isotope": "17O", "quadrupole_coupling_size_MHz": 5.95, "highest_NQR_line_MHz": 1.72}, "O8": {"Vzz_1e21_V_per_m2": 9.51, "asymmetry": 0.45, "isotope": "17O", "quadrupole_coupling_size_MHz": 5.89, "highest_NQR_line_MHz": 1.7}}}, "ground_state": {"method": "r²SCAN+U", "program": "dft", "energy_above_hull_meV_per_atom": 18, "magnetic_order": "ferrimagnetic", "kind_of_order_is_decided_in_this_method": false}, "notes_on_the_results": {"notes": ["By Löwdin's projections, Mn1's d orbitals hold 5.18 electrons, and dxy + dx²−y² − (dxz + dyz)/2 − dz² is −0.03, with z along the axis of Vzz; Mn2's d orbitals hold 5.17 electrons, and dxy + dx²−y² − (dxz + dyz)/2 − dz² is −0.03, with z along the axis of Vzz. These counts move charge from anions to cations, so they compare only between sites with like neighbours, and to about 0.03 electron. A positive imbalance makes Vzz more positive, but uneven p orbitals, which aren't counted, often outweigh it.", "Where the asymmetry is near 1, Vzz's sign and axis say little.", "The remaining notes are on the crystal's structure and ground state.", "The magnetic order is undecided, since the lowest states are too close to rank with confidence.", "The electrons with a U may settle in several states, and this is the lowest that a search found in this cell."]}, "run_times": {"this_property": ["r²SCAN+U single point with electric field gradients (36 atoms, 128 k-points, spin-polarised): 83 s on 16 vCPUs (AMD EPYC).", "r²SCAN+U single point (36 atoms, 128 k-points, spin-polarised): 95 s on 16 vCPUs (AMD EPYC).", "Together these used 47 vCPU-minutes."]}}